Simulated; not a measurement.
{"film": "amorphous Al₂O₃", "gas": "He", "method": "Plane-wave PAW DFT in VASP 6.6.1, at Γ, in fixed periodic cells with one neutral molecule or atom of the gas. The learned potential PET-MAD-S 1.6, with D3, proposed the sites and paths, and chose the optimiser's steps. Any structure here was then relaxed on r²SCAN+rVV10's own forces, with a cutoff of 400 eV and VASP's standard PAW datasets for most non-metals. Those settings also gave the vibrations, and leave multiple bonds such as N₂'s about 1% too long. Energies are single points at those structures, with more accurate datasets and a cutoff of 600 eV, in r²SCAN+rVV10, rev-vdW-DF2, PBE0-D3(BJ) and r²SCAN. The last lacks long-range dispersion, and any of them may prefer another site or path than the first's. Spin is assumed to be absent. Energies have no zero-point or thermal term, unless they say so.", "cells": "The film is modelled by 6 periodic cells, with no surface, which were chosen from 8 for a low energy and a wide gap. First the learned potential PET-MAD-S 1.6 quenched them from the melt at a median of about 60 K/ps, with springs to keep hot anions from pairing. r²SCAN, in an earlier build of our DFT code, then aged each by keeping whichever of over 100 local disturbances lowered it, and r²SCAN+rVV10 relaxed it to zero stress. This case tried 5 of them, with their atoms relaxed again in VASP.", "check_against_measurements": "This case has no verdict of its own. r²SCAN+rVV10's medians, with zero-point energy, were compared with measurements by marks that were set beforehand. For He, Ne, H₂, O₂, Ar and N₂ in plain, melt-quenched amorphous SiO₂ they're 0.07 eV from silica glass's heats of solution on average, and five bind too strongly. That passes the mark of 0.1 eV, but is 64% of their mean size, so it shows little more than that they're small. SiO₂ of ordinary density that was built by bond switching does the same.", "known_errors": "These are in r²SCAN+rVV10, with percentages of the values' mean size. A case's cells scatter by 0.12 eV (33%) on average, as a standard deviation, so a median of five is itself rough. In cells of 22 films, nearly all of light elements, eight k-points, relaxing at the final settings, or single points in a second code (our DFT code) each moved the value by at most 0.006 eV (under 2%) on average, as did eight copies of the cell with one molecule, in the learned potential. A harder search from another seed found a site more than 0.05 eV lower in 1 of 30 cells, by 0.38 eV (57% of that one).", "film_alone": {"atoms_in_a_cell": {"Al": 44, "O": 66}, "density_g_per_cm3": 3.18, "median_gap_at_Γ_eV": {"r²SCAN+rVV10": 4.31, "rev-vdW-DF2": 3.71, "PBE0-D3(BJ)": 6.23, "r²SCAN": 4.39}}, "definitions": "A cell's energy of solution is that of moving one molecule or atom from the vacuum to the lowest site found in that cell, and is negative where it binds. The gas has to stay whole, with no new covalent bond, though it may bind to a metal's ion, and H₂O, NH₃, HF and H₂ to any cation. The potential relaxed it from dozens of starts in each cell, and r²SCAN+rVV10 from the lowest few of those. A real film also has rare sites that cells so small lack, which could hold the first of a gas more tightly. The gas's vibrations are harmonic, with the film held. One whose force constant is negative or under 0.05 eV/Å² is listed as soft, and is raised to that wherever it's used. The film's strain energy is that of its atoms as they stand, with the gas taken away, minus the relaxed film's. Two of the film's atoms count as bonded up to 0.33 Å beyond their covalent radii's sum, but not a metal to a metal, Si or Ge, nor two cations that only share an edge. A bond is listed as broken or made only if their distance also changes by more than 0.5 Å.", "cells_with_a_value": 5, "median_energy_of_solution_eV": {"r²SCAN+rVV10": 0.11, "rev-vdW-DF2": 0.16, "PBE0-D3(BJ)": 0.12, "r²SCAN": 0.17}, "methods_with_dispersion_agree": {"on_the_sign": true, "spread_eV": 0.05, "as_a_percent_of_r²SCAN+rVV10's": 45}, "r²SCAN+rVV10's_median_with_the_gas's_zero-point_energy_eV": 0.16, "by_cell": {"cell 1": {"energy_above_the_free_gas_eV": {"r²SCAN+rVV10": 0.11, "rev-vdW-DF2": 0.16, "PBE0-D3(BJ)": 0.12, "r²SCAN": 0.17}, "r²SCAN+rVV10": {"zero-point_energy_above_the_free_gas's_eV": 0.05, "gas's_wavenumbers_per_cm": [200, 250, 320], "nearest_contacts_Å": "He···O 2.58, He···O 2.68, He···O 2.68, He···O 2.69, He···O 2.70, He···Al 2.74", "gas's_Bader_charge": -0.03, "from_its_centre_to_the_untouched_film's_nearest_atom_Å": 2.54, "film's_largest_move_Å": "O 0.04", "film's_strain_energy_eV": 0.01, "film's_bonds_changed": "none", "film's_atoms_within_4_Å_of_that_centre": "O -1.58 1.68 -1.16; O -1.36 -0.27 2.29; O 0.39 -2.28 -1.36; O 1.27 0.57 2.30; O 2.23 -1.48 0.34; Al -1.59 0.25 -2.22; Al 1.62 -1.08 1.97; O 2.20 1.41 -1.04; O -2.28 -1.16 -1.40; O 0.32 -2.27 1.89; O 0.01 -0.02 -2.99; O 0.63 2.83 0.76; Al -1.43 -2.02 1.71; Al 2.94 -0.21 -0.69; Al -0.44 2.95 -0.63; Al 1.05 -1.43 -2.76; Al -0.35 0.97 3.14; Al -1.34 -2.86 -1.43; Al 1.57 -3.15 -0.30; Al 2.32 2.69 0.27; O -1.78 -3.16 0.31; O 2.73 -1.02 -2.26; O -1.11 2.54 2.65; O -3.28 -1.45 1.40; Al -3.00 2.50 -0.12; O -3.88 0.91 -0.04"}}, "cell 2": {"energy_above_the_free_gas_eV": {"r²SCAN+rVV10": 0.23, "rev-vdW-DF2": 0.29, "PBE0-D3(BJ)": 0.22, "r²SCAN": 0.29}, "r²SCAN+rVV10": {"zero-point_energy_above_the_free_gas's_eV": 0.05, "gas's_wavenumbers_per_cm": [180, 280, 420], "nearest_contacts_Å": "He···Al 2.36, He···O 2.44, He···O 2.46, He···O 2.53, He···O 2.56, He···O 2.62", "gas's_Bader_charge": -0.03, "from_its_centre_to_the_untouched_film's_nearest_atom_Å": 2.34, "film's_largest_move_Å": "O 0.04", "film's_strain_energy_eV": 0.01, "film's_bonds_changed": "none", "film's_atoms_within_4_Å_of_that_centre": "Al 1.55 1.69 0.57; O 1.56 0.41 1.83; O -1.41 -1.96 0.51; O -1.24 -0.30 -2.18; O 1.88 1.30 -1.14; O -2.14 1.46 0.37; Al -1.44 -1.87 -1.27; Al -2.41 0.79 -1.26; O 2.55 -1.28 -0.13; O 1.01 -2.46 1.38; O 0.34 2.93 0.58; O 0.19 -2.73 -1.46; Al 2.35 -1.22 1.68; Al 2.74 -0.26 -1.53; O 1.60 -0.78 -2.78; Al -0.68 -2.62 1.97; Al -1.33 3.10 -0.12; O -1.61 2.38 -1.79; Al 1.66 -2.94 -0.24; O -3.19 -1.17 -0.81; O -1.03 -1.28 3.45; Al 1.75 2.20 -2.69; Al -3.17 -2.28 0.67"}}, "cell 3": {"energy_above_the_free_gas_eV": {"r²SCAN+rVV10": 0.09, "rev-vdW-DF2": 0.13, "PBE0-D3(BJ)": 0.08, "r²SCAN": 0.15}, "r²SCAN+rVV10": {"zero-point_energy_above_the_free_gas's_eV": 0.04, "gas's_wavenumbers_per_cm": [190, 240, 260], "nearest_contacts_Å": "He···Al 2.58, He···O 2.59, He···O 2.66, He···O 2.68, He···Al 2.70, He···O 2.73", "gas's_Bader_charge": -0.03, "from_its_centre_to_the_untouched_film's_nearest_atom_Å": 2.52, "film's_largest_move_Å": "O 0.07", "film's_strain_energy_eV": 0.01, "film's_bonds_changed": "none", "film's_atoms_within_4_Å_of_that_centre": "Al -1.36 1.37 1.71; O 1.61 1.38 -1.49; O 1.87 -1.61 1.00; O -2.26 -1.25 -0.74; Al 1.04 -2.46 -0.46; O -1.30 2.39 0.27; O -1.69 -0.28 2.28; O 0.17 1.28 2.58; O 0.25 -2.13 -2.08; Al -1.38 -1.41 -2.25; O -0.50 -2.94 0.37; O 2.54 -1.38 -1.40; Al 2.32 0.10 -2.33; O 1.21 3.03 0.83; Al -2.29 -2.54 0.55; Al 2.13 2.70 -0.58; Al -2.49 2.33 -1.09; O -1.41 2.23 -2.50; Al 3.41 -1.36 0.12; Al 1.56 2.31 2.41; O -1.47 -0.12 -3.38; Al -0.34 -0.09 3.75; O -3.66 1.20 -0.43; Al -0.20 1.15 -3.70; O 1.23 -0.03 -3.74; Al 1.96 -2.07 2.74"}}, "cell 4": {"energy_above_the_free_gas_eV": {"r²SCAN+rVV10": 0.05, "rev-vdW-DF2": 0.08, "PBE0-D3(BJ)": 0.05, "r²SCAN": 0.11}, "r²SCAN+rVV10": {"zero-point_energy_above_the_free_gas's_eV": 0.04, "gas's_wavenumbers_per_cm": [190, 220, 260], "nearest_contacts_Å": "He···O 2.63, He···O 2.67, He···O 2.74, He···O 2.77, He···O 2.89, He···O 2.89", "gas's_Bader_charge": -0.02, "from_its_centre_to_the_untouched_film's_nearest_atom_Å": 2.59, "film's_largest_move_Å": "O 0.04", "film's_strain_energy_eV": 0.0, "film's_bonds_changed": "none", "film's_atoms_within_4_Å_of_that_centre": "O 0.49 2.30 1.16; O -0.98 0.50 -2.44; O -2.12 -1.49 0.87; O 2.24 -1.35 -0.89; O -0.29 -2.10 -1.96; O 0.49 -2.72 0.85; Al 0.97 -2.59 -0.85; O 1.94 -0.40 2.12; Al 2.82 -0.57 0.60; Al 1.78 1.41 2.08; O -0.89 -0.89 2.82; O 2.82 1.16 0.54; Al -2.40 -0.16 2.03; O -2.10 1.58 1.75; Al -0.92 -2.43 1.89; Al -2.67 0.43 -1.78; Al -0.74 2.36 2.45; Al 0.47 3.50 -0.07; O 2.75 1.03 -2.11; Al -0.67 2.16 -2.94; Al -0.54 -1.06 -3.56; O 0.40 1.45 3.45; O -3.19 1.86 -0.89; O 0.06 3.35 -1.84; O 1.41 -0.45 -3.63; O -3.50 -1.12 -1.37; Al 2.91 -0.86 -2.47; Al 3.22 2.17 -0.80"}}, "cell 5": {"energy_above_the_free_gas_eV": {"r²SCAN+rVV10": 0.14, "rev-vdW-DF2": 0.18, "PBE0-D3(BJ)": 0.15, "r²SCAN": 0.21}, "r²SCAN+rVV10": {"zero-point_energy_above_the_free_gas's_eV": 0.05, "gas's_wavenumbers_per_cm": [220, 270, 340], "nearest_contacts_Å": "He···O 2.53, He···O 2.56, He···O 2.60, He···O 2.60, He···O 2.76, He···O 2.77", "gas's_Bader_charge": -0.03, "from_its_centre_to_the_untouched_film's_nearest_atom_Å": 2.5, "film's_largest_move_Å": "O 0.04", "film's_strain_energy_eV": 0.01, "film's_bonds_changed": "none", "film's_atoms_within_4_Å_of_that_centre": "O -0.47 -2.16 1.23; O -1.44 -0.87 -1.92; O 1.69 1.76 -0.89; O 0.13 2.17 1.43; O -2.57 -0.84 0.57; O 2.51 -1.11 -0.34; Al 2.40 0.21 -1.48; O 1.12 -0.02 2.62; Al -2.68 -0.06 -0.99; Al -0.03 -1.27 2.64; Al -0.20 -0.07 -3.01; O -0.32 1.60 -2.56; Al -1.57 2.58 0.66; O -2.49 1.67 -0.74; O 1.41 -0.72 -2.66; Al 1.84 2.43 0.78; O 0.45 -2.82 -1.43; Al 0.55 -3.22 0.26; Al 0.47 2.88 -1.73; O -1.38 -0.18 3.13; Al 0.04 1.48 3.13; Al -1.04 -2.54 -2.29; Al -3.00 -0.01 2.10; Al -2.30 -2.53 1.36; O -2.64 1.72 1.93; O -0.87 3.61 -0.76; O 3.17 1.51 1.57; Al 3.24 -1.97 0.92"}}}, "run_times": ["r²SCAN+rVV10 relaxation and vibrations of the free gas, in VASP (1 atoms): 45 s on 16 vCPUs (AMD EPYC).", "single points in r²SCAN+rVV10, then rev-vdW-DF2, then r²SCAN, then PBE0-D3(BJ), in VASP, 16 runs (1 to 111 atoms): 185 to 1,920 s each on 16 vCPUs (AMD EPYC, Intel Xeon).", "r²SCAN+rVV10 relaxation of the film alone, in VASP, 7 runs (110 atoms): 95 to 507 s each on 16 vCPUs (AMD EPYC, Intel Xeon).", "the search for sites and paths with the learned potential PET-MAD-S 1.6, 5 runs (111 atoms): 1,374 to 3,642 s each on 16 vCPUs (AMD EPYC, Intel Xeon).", "r²SCAN+rVV10 relaxation of the gas at a site, in VASP, 15 runs (111 atoms): 106 to 281 s each on 16 vCPUs (AMD EPYC, Intel Xeon).", "r²SCAN+rVV10 search for the saddle at a top, in VASP, 22 runs (111 atoms): 222 to 618 s each on 16 vCPUs (AMD EPYC, Intel Xeon).", "r²SCAN+rVV10 relaxations from both sides of the highest top, in VASP, 5 runs (111 atoms): 677 to 1,339 s each on 16 vCPUs (AMD EPYC, Intel Xeon).", "single points in r²SCAN+rVV10, in VASP, 10 runs (110 atoms): 161 to 279 s each on 16 vCPUs (AMD EPYC, Intel Xeon).", "r²SCAN+rVV10 vibrations of the gas in the held film, in VASP, 10 runs (111 atoms): 194 to 389 s each on 16 vCPUs (AMD EPYC, Intel Xeon)."]}